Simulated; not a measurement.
{"formula": "(H3O)PF6", "space_group": "P-1", "property": "spin–orbit splittings at the band edges", "method": {"name": "r²SCAN with spin–orbit coupling", "program": "dft", "known_error": "In our tests on 11 semiconductors with no atom heavier than tellurium, r²SCAN's split-off energies were typically 5% under the measured ones (in Carrier and Wei, arXiv:cond-mat/0403409), while its gaps are usually too narrow, and its spin splittings have had only one test against measurement (Sakano et al., arXiv:1205.3005)."}, "notes": ["The bands, and so the gap, were made self-consistent with spin–orbit coupling, with no atom moved.", "The crystal has an inversion, which with time reversal keeps every level twofold, so no band's spins are split.", "Coordinates of k are in the reciprocal axes of the conventional cell.", "The remaining notes are on the crystal's structure and ground state.", "In a crystal of molecules, the gap in r²SCAN+rVV10 was typically 35 to 45% narrower than by G₀W₀ in our tests."], "structure": {"cell": {"a": 4.586, "b": 6.245, "c": 7.132, "alpha": 87.69, "beta": 86.99, "gamma": 78.93}, "sites": [["H", "2i", 0.0707, 0.134, 0.1762], ["H", "2i", 0.1105, 0.3752, 0.2369], ["H", "2i", 0.0965, 0.761, 0.6312], ["P", "2i", 0.4714, 0.7642, 0.2566], ["O", "2i", 0.0257, 0.7297, 0.7611], ["F", "2i", 0.2426, 0.8939, 0.1022], ["F", "2i", 0.1977, 0.8222, 0.4156], ["F", "2i", 0.3555, 0.5408, 0.2161], ["F", "2i", 0.3172, 0.361, 0.5865], ["F", "2i", 0.274, 0.2925, 0.9039], ["F", "2i", 0.4289, 0.0101, 0.7048]], "relaxed_in": "r²SCAN+rVV10", "starting_structure": "a guess, made by putting other elements into another crystal's structure, and relaxing or resizing it with learned potentials"}, "values": {"r²SCAN_gap_without_the_coupling_eV": 8.24, "r²SCAN_gap_with_the_coupling_eV": 8.24, "valence_top_at": "zone-boundary point k = (0, 0.5, 0.5)", "conduction_bottom_at": "Γ", "valence_spin_splitting_meV": 0, "valence_spin_splitting_coefficient_α_eV_Å": 0, "conduction_spin_splitting_meV": 0, "conduction_spin_splitting_coefficient_α_eV_Å": 0}, "ground_state": {"method": "r²SCAN+rVV10", "program": "dft", "energy_above_hull_meV_per_atom": 0, "magnetic_order": "none"}, "notes_on_the_results": {"notes": ["Without the coupling, neither edge is a threefold level that lies clear of the other bands, so no split-off energy is given."]}, "run_times": {"this_property": ["r²SCAN single point (22 atoms, 48 k-points): 13 s on 4 vCPUs (Intel Xeon).", "r²SCAN single point (22 atoms, 192 k-points): 17 s on 16 vCPUs (Intel Xeon).", "r²SCAN single point with band energies, 2 runs (22 atoms, 48 k-points): 6 s (bands at 30 k-points) and 12 s (bands at 185 k-points) on 16 vCPUs (Intel Xeon).", "r²SCAN+SOC single point with band energies (22 atoms, 48 k-points, with a search for the band edges over many further k-points): 24 s on 16 vCPUs (Intel Xeon).", "Together these used 17 vCPU-minutes."]}}